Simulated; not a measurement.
{"formula": "Gd7CoI12", "space_group": "P1", "property": "lattice thermal conductivity", "of": {"temperature_K": 600}, "method": {"name": "the phonons' Boltzmann equation with three-phonon, four-phonon and isotope scattering but none by spins, and wave-like tunnelling between branches, on forces from r²SCAN+rVV10", "program": "The DFT code, phono3py 4.13 and FourPhonon 1.3, with our own scripts for the force constants", "known_error": "In our test of r²SCAN near 300 K on 7 crystals with such strongly damped phonons, it was typically a factor of 1.4 from the measured value, and mostly too low. None of those was a metal or a magnet, or held hydrogen."}, "notes": ["The crystal is taken as perfectly ordered, and any mixing of its elements on one kind of site, as in a solid solution, would usually lower the conductivity, and greatly if their masses differ widely.", "The conductivity is a mean over directions, for the perfect lattice as it is at 0 K, whether or not that survives to this temperature.", "The force constants were fitted to the forces in 296 randomly displaced supercells, without the long-range forces of Born charges, for which the crystal's gap in r²SCAN+rVV10 is too narrow.", "The forces are those of the ferrimagnetic state that was calculated, at 0 K. Heat that the spins carry is left out, and so is their scattering of phonons. That scattering would lower the lattice's part, above all where the spins are disordered. In our test at 300 K, MnF₂, MnO and MnTe, and NiO and Fe₂O₃ with a U, came out at 0.7 to 1.4 times their measured conductivities, but Cr₂O₃ at 3.4 times.", "The strongest bonds set the cubic forces' share, which says little of a loosely held atom.", "The carriers' medians are weighted by the heat that each mode carries, and that of the free path needn't be the product of the other two. These medians follow whichever modes still carry the heat, so more scattering can raise them.", "Branches are counted from the lowest at each wavevector.", "The phonons' mesh has 343 wavevectors, and a listed mode's share of the heat is that of all its equivalent wavevectors together. The modes nearest Γ also stand for the longer waves that the mesh misses, so their shares, and those of the lowest frequencies, depend on the mesh.", "Tunnelling between branches is in the conductivity, and is left out of the shares of the heat and of the medians.", "An element's sites are numbered in the order in which the structure lists them.", "The heat capacity and the diffusivity too are the vibrations' alone.", "Wavevectors q are in the reciprocal axes of the conventional cell.", "The values leave out spin–orbit coupling.", "The remaining notes are on the crystal's structure and ground state.", "Without a U, the gap in r²SCAN+rVV10 of a compound with moments on an open d shell can be several times too narrow.", "r²SCAN+rVV10 can choose the wrong magnetic order, or give one to a crystal that really has none."], "caution": "Some of these results are doubtful; see the notes after them.", "structure": {"cell": {"a": 9.592, "b": 9.616, "c": 9.651, "alpha": 107.54, "beta": 107.38, "gamma": 107.6}, "sites": [["Gd", "1a", 0, 0, 0], ["Gd", "1a", 0.0603, 0.6032, 0.202], ["Gd", "1a", 0.1342, 0.3341, 0.4107], ["Gd", "1a", 0.3268, 0.3993, 0.1318], ["Gd", "1a", 0.5565, 0.828, 0.6244], ["Gd", "1a", 0.7354, 0.2028, 0.0707], ["Gd", "1a", 0.9232, 0.2623, 0.7938], ["Co", "1a", 0.0328, 0.3027, 0.1059], ["I", "1a", 0.109, 0.9843, 0.3324], ["I", "1a", 0.1958, 0.6987, 0.5765], ["I", "1a", 0.2621, 0.3836, 0.7874], ["I", "1a", 0.353, 0.0726, 0.0299], ["I", "1a", 0.4269, 0.7766, 0.266], ["I", "1a", 0.5071, 0.4673, 0.4968], ["I", "1a", 0.5535, 0.1604, 0.7125], ["I", "1a", 0.6401, 0.8277, 0.957], ["I", "1a", 0.7121, 0.5322, 0.179], ["I", "1a", 0.799, 0.2273, 0.4204], ["I", "1a", 0.8906, 0.9078, 0.6265], ["I", "1a", 0.9598, 0.6218, 0.8725]], "relaxed_in": "r²SCAN+rVV10", "starting_structure": "a calculated one from the Open Quantum Materials Database"}, "values": {"conductivity_W_per_m_K": 0.37, "conductivity_by_axis_W_per_m_K": {"a": 0.36, "b": 0.36, "c": 0.37}, "principal_conductivities_W_per_m_K": [0.35, 0.36, 0.41], "isotopically_pure_conductivity_W_per_m_K": 0.37, "conductivity_in_100_nm_grains_W_per_m_K": 0.33, "conductivity_by_axis_within_one_100_nm_grain_W_per_m_K": {"a": 0.31, "b": 0.32, "c": 0.32}, "frequency_below_which_heat_is_carried_in_100_nm_grains_cm-1": {"50%": 22, "90%": 55}, "percent_of_heat_by_the_lowest_three_branches_in_100_nm_grains": 79, "lattice_thermal_diffusivity_mm2_per_s": 0.33, "isochoric_heat_capacity_MJ_per_m3_K": 1.13, "heat_carriers": {"median_free_path_nm": 14, "median_speed_km_per_s": 1.4, "median_lifetime_ps": 8.6, "percent_of_heat_capacity_that_carries_half_the_heat": 0.6}, "frequency_below_which_heat_is_carried_cm-1": {"50%": 21, "90%": 47}, "percent_of_heat_by_frequency_cm-1": {"0 to 10": 16, "10 to 20": 32, "20 to 30": 30, "30 to 40": 10, "40 to 50": 2, "50 to 60": 1, "60 to 70": 1, "70 to 80": 1, "80 to 90": 1, "over 90": 5}, "percent_of_heat_by_branch": {"1": 32, "2": 25, "3": 26, "4": 3, "5": 2, "6": 1, "7 to 60": 12}, "modes_that_carry_the_most_heat": [{"branch": 3, "at": "q = (1/7, −1/7, 0)", "equivalent_wavevectors": 2, "frequency_cm-1": 16, "speed_km_per_s": 2.5, "lifetime_ps": 16, "percent_of_heat": 2.3}, {"branch": 3, "at": "q = (0, 0, 1/7)", "equivalent_wavevectors": 2, "frequency_cm-1": 16, "speed_km_per_s": 2.6, "lifetime_ps": 15, "percent_of_heat": 2.2}, {"branch": 2, "at": "q = (0, 0, 1/7)", "equivalent_wavevectors": 2, "frequency_cm-1": 9, "speed_km_per_s": 1.6, "lifetime_ps": 40, "percent_of_heat": 2.2}, {"branch": 3, "at": "q = (1/7, 0, −1/7)", "equivalent_wavevectors": 2, "frequency_cm-1": 16, "speed_km_per_s": 2.5, "lifetime_ps": 15, "percent_of_heat": 2.1}, {"branch": 1, "at": "q = (1/7, 0, 0)", "equivalent_wavevectors": 2, "frequency_cm-1": 8, "speed_km_per_s": 1.4, "lifetime_ps": 44, "percent_of_heat": 2.0}, {"branch": 3, "at": "q = (0, 1/7, −1/7)", "equivalent_wavevectors": 2, "frequency_cm-1": 16, "speed_km_per_s": 2.5, "lifetime_ps": 13, "percent_of_heat": 1.9}, {"branch": 1, "at": "q = (0, 1/7, 0)", "equivalent_wavevectors": 2, "frequency_cm-1": 8, "speed_km_per_s": 1.4, "lifetime_ps": 41, "percent_of_heat": 1.8}, {"branch": 1, "at": "q = (0, 0, 1/7)", "equivalent_wavevectors": 2, "frequency_cm-1": 8, "speed_km_per_s": 1.4, "lifetime_ps": 41, "percent_of_heat": 1.7}], "heat_capacity_weighted_anharmonic_linewidth_percent_of_frequency": 4.9, "cubic_forces_at_classical_thermal_displacements_percent_of_harmonic": 29, "four_phonon_percent_of_heat_carrying_phonons_scattering": 12, "tunnelling_percent_of_conductivity": 30}, "ground_state": {"method": "r²SCAN+rVV10", "program": "dft", "energy_above_hull_meV_per_atom": 9, "magnetic_order": "ferrimagnetic"}, "notes_on_the_results": {"notes": ["The direction of the lowest principal value lies 22° from a.", "The conductivity would be 10% higher without four-phonon scattering, and unchanged in the relaxation-time approximation.", "Our own correction for the longest sound waves, which phono3py's mesh samples poorly, gives 12% of the conductivity.", "The grains' walls are taken to scatter every phonon. The conductivity in grains includes 0.11 W/(m K) of tunnelling, which was calculated again with the walls' scattering added to the modes' widths. The values by axis within one grain include tunnelling.", "Tunnelling isn't calculated again for the mean values without four-phonon scattering and with one isotope of each element, but is held at 0.11 W/(m K).", "By the fitted force constants, the lowest optical mode at Γ is 38 cm⁻¹, with 97% of its kinetic energy on I (20% on I10 and 18% on I12); and the lowest mode of the waves that double the cell, at q = (0, 0, 1/2), is 24 cm⁻¹, with 50% of its kinetic energy on I and 46% on Gd. Under 40 cm⁻¹ the fit can be off by tens of cm⁻¹, and can hide a weak instability. A mode can be low because its atoms are heavy, so these shares needn't show which atom is held most loosely.", "At 600 K its phonons are strongly damped. Heat then also shifts their frequencies, which is left out, and can change the value by a third or more.", "A separate calculation of its harmonic spectrum, by frozen waves, found no imaginary mode at its own wavevectors.", "The remaining notes are on the crystal's structure and ground state.", "The crystal's relaxation began in space group R-3 with 20 atoms in the primitive cell, and didn't keep that symmetry.", "The ground state's band edges weren't searched for again with spin–orbit coupling, so its gap with that may be too wide."]}, "run_times": {"this_property": ["Drawing of randomly displaced supercells: 4 s on 4 vCPUs (AMD EPYC).", "r²SCAN+rVV10 single point, 300 runs (spin-polarised): from 2.2 min (60 atoms, 9 k-points) to 47 min (100 atoms, 16 k-points) on 16 vCPUs, summing to 72 h.", "phono3py and FourPhonon, phonon Boltzmann transport with three-phonon scattering and randomly sampled four-phonon processes, after a fit of force constants to given forces (20 atoms, 343 three-phonon q-points): 83 min on 16 vCPUs (AMD EPYC).", "Together these used 1180 vCPU-hours."]}}